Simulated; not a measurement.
{"property": "formation energy and charge levels of a defect in a 2D semiconductor or insulator", "host": "monolayer WTe₂ (2H)", "formula": "WTe2", "defect": "an adatom of Au", "symbol": "Au_ad", "series": ["Adatoms on monolayer WTe₂, with what is put in changing", "Monolayers with Au as an adatom, with the host changing"], "method": "Plane-wave PAW DFT in our DFT code, on a free-standing monolayer that repeats only in its plane, with no symmetry and no vibrations. r²SCAN+rVV10 made 93 rough relaxations in a cell of 36 sites at one k-point, from different sites, remade bonds, random moves and net spins, and from the lowest neutral shapes among 120 relaxations in the learned potential PET-MAD and in another. r²SCAN+rVV10 relaxed the lowest few at each charge in the main cell of 108 sites at Γ, and HSE06, which has no dispersion here, relaxed the lowest few of those, and each charge's shape at the next. r²SCAN+rVV10 also tried HSE06's lowest. rev-vdW-DF2 relaxed only r²SCAN+rVV10's lowest, or failing that HSE06's. Each of these three functionals has its own lattice, which is held. Forces were brought under 0.025 eV/Å. The charges from −2 to +2 were tried. The screened hybrid is a single point on HSE06's structure. It is r²SCAN with a share of exact exchange that follows the sheet's calculated screening, from 5% at short range to 100% at long range. Spin–orbit coupling is only in the values that name it, which are single points with any moment along the normal. Each listed charge's lowest state in the main cell was tested by our DFT code's search for lower electronic states. A charged cell is corrected to a lone defect by our own form of the dielectric-slab correction (after Komsa and others, Phys. Rev. X 4, 031044), with r²SCAN+rVV10's static polarisabilities and the far atoms' potentials. The large cell has 243 sites. VASP 6.6.1 repeated r²SCAN+rVV10's structures as single points.", "lab_check_and_known_error": "This kind missed its lab check for levels, sites and ionisation energies, and passed it for the type of doping. The levels were measured by tunnelling in Mo and W dichalcogenides on substrates, while these sheets are free, and are themselves uncertain by 0.1 to 0.35 eV. With spin–orbit shifts added, HSE06's one-electron levels missed 21 measured depths by 0.30 eV on average (14% of the gap, against a mark of 10%), mostly by being shallower, and ordered 87% of clearly different pairs rightly. Its charge transition levels missed 12 by 0.29 eV (15%), the screened hybrid's by 0.27 (14%), and both ordered only 55% rightly. HSE06 had the measured type of doping in 24 of 26 cases, and the site, shape or spin in 10 of 14, some of them measured on thicker crystals, and two hosts' ionisation energies missed by 3% on average. Before doubtful measurements were set aside those were 25 of 29, 10 of 15 and, for three hosts, 6%. No formation energy was checked against a measurement. In r²SCAN+rVV10, and mostly in Mo and W dichalcogenides, a cell about twice as large moved formation energies and levels by 0.02 eV on average (under 1% of the mean energy or gap), though a shallow carrier's can move by 0.2. In that functional VASP repeated 49 formation energies to 0.02 eV on average (0.7% of their mean size), and 99 levels to under 0.01 eV (0.3% of the gap). In 59 cases from across this kind, a search with three times the starts found an HSE06 state that was over 0.1 eV lower (4% of a typical gap) at 10 of 195 charges, by up to 0.85 eV, though at none in a Mo or W dichalcogenide.", "definitions": "A defect counts as named while its guests stay near their sites and no other atom leaves its own by most of a bond. Other defects of the same atoms, such as swaps, weren't searched in full. Charge transition levels are thermodynamic, between the lowest shapes and spins found at each charge, and include the weakly screened energy of charging a sheet in vacuum. Of the band gaps, only the screened hybrid's and G₀W₀'s have that energy too, so a level just beyond another method's edge (a negative depth) can be inside a free sheet's gap. The screened hybrid's depths can be a few tenths of an eV too large, as its gap is mostly wider than G₀W₀'s and lacks spin–orbit coupling. A substrate or a dielectric would narrow the gap, and make donors and acceptors shallower. A carrier spreads over the cell if its mean weight on the outer half of the atoms is over 60% of that on all. A charge that is only such a carrier isn't counted, and a method that doesn't hold a charge has no value for its levels. A defect that is positive at mid-gap acts as a donor, and one that is negative as an acceptor, while a neutral one may still be a deep trap. There two charges are given where a level lies within 0.1 eV, and a neutral defect's spread carrier counts as given up. The screening length is 2π times the in-plane polarisability. One-electron levels are Kohn–Sham eigenvalues above that method's valence band, aligned by the far atoms with no charge correction. They're among the ten bands on either side of the last filled one, less those that spread over the cell. Without spin or spin–orbit coupling each holds two electrons. HSE06's solid reservoirs have r²SCAN+rVV10's cells, which are scaled to its own minimum unless they hold layers, chains or molecules. In a limit that is rich in one of the host's elements, the monolayer sets the other's, and no further compound is considered. A method in which the monolayer is unstable against its elements has no such limits. Heights count from the bent sheet, and nearest atoms are in Å from the defect's middle, with z along the normal. Moments are Hirshfeld's. A small v is a vacancy.", "notes": ["This semiconducting 2H form of WTe₂ is metastable. In r²SCAN+rVV10 the 1T′ monolayer is 0.12 eV lower for each formula unit.", "At the charge +2, r²SCAN+rVV10 didn't hold a further hole at the defect.", "At the charge -2 an atom drifted away from the sheet in at least one method, so the levels and the stable charges leave it out."], "host_values": {"lattice_constants_Å": {"HSE06": [3.52], "r²SCAN+rVV10": [3.538], "rev-vdW-DF2": [3.541]}, "bonds_in_HSE06_Å": {"W–Te": [2.71]}, "band_gap_eV": {"HSE06": 1.53, "screened hybrid": 1.9, "r²SCAN+rVV10": 1.18, "rev-vdW-DF2": 1.1, "r²SCAN+rVV10 with spin–orbit coupling": 0.86, "G₀W₀ from r²SCAN, on HSE06's structure": 1.71}, "valence_band_from_the_vacuum_eV": {"HSE06": -5.0, "screened hybrid": -5.2, "r²SCAN+rVV10": -4.88, "rev-vdW-DF2": -4.9, "r²SCAN+rVV10 with spin–orbit coupling": -4.59}, "static_screening_length_in_r²SCAN+rVV10_Å": 61.4, "carriers_trapped_by_the_perfect_sheet": {"about": "In the same cells and methods, the sheet with no defect was searched for a pair of holes or of electrons that traps itself, from joined atoms and broken bonds, and in HSE06 for a single carrier, from a few distortions. A positive depth means that they are lower trapped than in the band, and a negative one that the state is metastable. No barrier to trapping was calculated, and none of this was checked against a measurement.", "states": [{"carriers": "an electron", "structure_in_HSE06": "No bond is made or broken. The largest moment is 0.49 μB, on W.", "transition": "(0/-1)", "below_the_conduction_band_eV": {"HSE06": -0.28, "screened hybrid": -0.08}}]}, "formation_energy_eV_per_formula_unit": {"HSE06": -0.39, "r²SCAN+rVV10": 0.01, "rev-vdW-DF2": 0.06}}, "formation_energy_when_neutral_eV": {"from fcc Au": {"HSE06": 2.2, "r²SCAN+rVV10": 2.51, "rev-vdW-DF2": 2.17, "r²SCAN+rVV10 in the large cell": 2.51, "r²SCAN+rVV10 in VASP": 2.47}}, "energy_released_as_the_free_neutral_atom_joins_the_sheet_eV": {"HSE06": 0.72, "r²SCAN+rVV10": 1.31, "rev-vdW-DF2": 1.2, "r²SCAN+rVV10 in the large cell": 1.31}, "charge_with_the_Fermi_level_at_mid_gap": {"HSE06": "0", "screened hybrid": "0", "r²SCAN+rVV10": "0", "rev-vdW-DF2": "0"}, "charges_stable_within_the_gap": {"HSE06": [1, 0, -1], "screened hybrid": [1, 0, -1]}, "charge_transition_levels": [{"transition": "(+1/0)", "from_the_vacuum_eV": {"HSE06": -4.84, "screened hybrid": -4.88, "r²SCAN+rVV10": -4.88, "rev-vdW-DF2": -4.95, "r²SCAN+rVV10 with spin–orbit coupling": -4.79, "r²SCAN+rVV10 in the large cell": -4.87, "r²SCAN+rVV10 in VASP": -4.88}, "above_the_valence_band_eV": {"HSE06": 0.16, "screened hybrid": 0.32, "r²SCAN+rVV10": 0.0, "rev-vdW-DF2": -0.05, "r²SCAN+rVV10 with spin–orbit coupling": -0.21, "r²SCAN+rVV10 in the large cell": 0.0}, "below_the_conduction_band_eV": {"HSE06": 1.37, "screened hybrid": 1.58, "r²SCAN+rVV10": 1.18, "rev-vdW-DF2": 1.15, "r²SCAN+rVV10 with spin–orbit coupling": 1.06, "r²SCAN+rVV10 in the large cell": 1.17}}, {"transition": "(0/-1)", "from_the_vacuum_eV": {"HSE06": -3.75, "screened hybrid": -3.82, "r²SCAN+rVV10": -3.88, "rev-vdW-DF2": -4.06, "r²SCAN+rVV10 with spin–orbit coupling": -3.86, "r²SCAN+rVV10 in the large cell": -3.9, "r²SCAN+rVV10 in VASP": -3.89}, "above_the_valence_band_eV": {"HSE06": 1.24, "screened hybrid": 1.38, "r²SCAN+rVV10": 0.99, "rev-vdW-DF2": 0.83, "r²SCAN+rVV10 with spin–orbit coupling": 0.73, "r²SCAN+rVV10 in the large cell": 0.98}, "below_the_conduction_band_eV": {"HSE06": 0.28, "screened hybrid": 0.52, "r²SCAN+rVV10": 0.18, "rev-vdW-DF2": 0.26, "r²SCAN+rVV10 with spin–orbit coupling": 0.13, "r²SCAN+rVV10 in the large cell": 0.2}}], "agreement_of_the_methods": "HSE06, r²SCAN+rVV10 and rev-vdW-DF2 agree on the sign of the formation energy from the elements, and span 0.34 eV, or 14% of the largest. HSE06, screened hybrid, r²SCAN+rVV10 and rev-vdW-DF2 agree on its charge at mid-gap. From the vacuum, the 4 functionals' (+1/0) levels span 0.11 eV, or 7% of HSE06's gap. From the vacuum, the 4 functionals' (0/-1) levels span 0.31 eV, or 20% of HSE06's gap.", "states": [{"charge": 1, "method": "HSE06", "net_spin_μB": 0, "structure": "One Au lies 1.93 Å beyond the sheet's outer plane of atoms, in a hollow, with 3 Te at 2.83 Å.", "Bader_charges_e": ["Au +0.01"], "one_electron_levels_in_the_gap_eV": {"HSE06": ["0.61: empty, 37% on Au, 32% on Te, 31% on W"], "r²SCAN+rVV10 with spin–orbit coupling": ["0.15 (×2): empty"]}, "charge_correction_eV": 0.71, "nearest_atoms": ["Au 0.00 0.00 3.73", "Te 1.76 1.02 1.77", "Te 0.00 -2.04 1.77", "Te -1.77 1.02 1.77", "W 1.77 -1.02 0.00", "W -0.01 2.05 0.00", "W -1.78 -1.02 0.00"], "next_states_found": [{"higher_by_eV": {"HSE06": 0.03}, "net_spin_μB": 0, "structure": "One Au lies 2.22 Å beyond the sheet's outer plane of atoms, in line with a site of Te along the normal, with 1 Te at 2.53 Å. Of the host's atoms, these have drawn together: Te–Te from 3.59 to 3.12 Å."}]}, {"charge": 0, "method": "HSE06", "net_spin_μB": 1, "structure": "One Au lies 2.15 Å beyond the sheet's outer plane of atoms, in a hollow, with 3 Te at 2.97 Å.", "largest_moments_μB": ["Au 0.49", "W 0.14", "W 0.14", "W 0.13"], "Bader_charges_e": ["Au -0.22"], "one_electron_levels_in_the_gap_eV": {"HSE06": ["0.32: up, filled, 40% on Au, 31% on W, 30% on Te", "1.05: down, empty, 38% on Au, 32% on W, 30% on Te"], "r²SCAN+rVV10 with spin–orbit coupling": ["0.06: filled", "0.44: empty"]}, "nearest_atoms": ["Au 0.00 0.00 3.97", "Te 1.76 1.02 1.82", "Te -0.01 -2.04 1.81", "Te -1.78 1.02 1.81", "W 1.75 -1.02 0.03", "W -0.01 2.03 0.03", "W -1.77 -1.02 0.03"]}, {"charge": -1, "method": "HSE06", "net_spin_μB": 0, "structure": "One Au lies 2.26 Å beyond the sheet's outer plane of atoms, in a hollow, with 3 Te at 3.02 Å.", "Bader_charges_e": ["Au -0.51"], "one_electron_levels_in_the_gap_eV": {"HSE06": ["0.83: filled, 42% on Au, 30% on W, 28% on Te"], "r²SCAN+rVV10 with spin–orbit coupling": ["0.40 (×2): filled"]}, "charge_correction_eV": 0.77, "nearest_atoms": ["Au 0.00 0.00 4.09", "Te 0.00 -2.04 1.87", "Te 1.77 1.02 1.87", "Te -1.77 1.02 1.87", "W 1.74 -1.00 0.06", "W -1.74 -1.00 0.06", "W 0.00 2.01 0.06"], "next_states_found": [{"higher_by_eV": {"HSE06": 0.15}, "net_spin_μB": 0, "structure": "One Au lies 2.35 Å beyond the sheet's outer plane of atoms, in line with a site of W along the normal, with 3 Te at 3.07 Å."}]}], "lowest_neutral_shapes_of_the_search": [{"method": "r²SCAN+rVV10, roughly, in the small cell", "above_the_lowest_eV": 0.0, "net_spin_μB": 1, "structure": "One Au lies 2.04 Å beyond the sheet's outer plane of atoms, in a hollow, with 3 Te at 2.90 Å."}, {"method": "r²SCAN+rVV10, roughly, in the small cell", "above_the_lowest_eV": 0.15, "net_spin_μB": 1, "structure": "One Au lies 2.06 Å beyond the sheet's outer plane of atoms, in line with a site of W along the normal, with 3 Te at 2.86, 2.90 and 2.98 Å."}], "run_times": ["r²SCAN+rVV10 single point in our DFT code (36 atoms): 15 s on 4 vCPUs (AMD EPYC).", "r²SCAN+rVV10 rough relaxations of the search, up to eight in turn, in our DFT code, 16 runs (37 atoms): 185 to 9,112 s each on 4 vCPUs (AMD EPYC, Intel Xeon).", "relaxations with a learned potential, and not DFT (37 atoms): 2 s on one shared H100.", "relaxations with the learned potential PET-MAD, and not DFT (37 atoms): 112 s on 16 vCPUs (AMD EPYC).", "r²SCAN+rVV10 single point in our DFT code, 5 runs (108 to 109 atoms): 43 to 154 s each on 16 vCPUs (AMD EPYC, Intel Xeon).", "r²SCAN+rVV10 relaxation in our DFT code, 13 runs (109 atoms): 61 to 4,141 s each on 16 vCPUs (AMD EPYC, Intel Xeon).", "HSE06 single point in our DFT code (108 atoms): 13 s on one H100.", "HSE06 relaxation in our DFT code, 7 runs (109 atoms): 12 to 17 s each on one H200.", "HSE06 search for a lower electronic state in our DFT code, 3 runs (109 atoms): 38 to 66 s each on one H200.", "HSE06 search for a lower electronic state in our DFT code (109 atoms): 56 s on one H100.", "r²SCAN+rVV10 search for a lower electronic state in our DFT code, 4 runs (109 atoms): 403 to 980 s each on 16 vCPUs (AMD EPYC, Intel Xeon).", "screened hybrid single point in our DFT code (108 atoms): 33 s on one H200.", "screened hybrid single point with a search for a lower electronic state in our DFT code, 3 runs (109 atoms): 50 to 109 s each on one H200.", "rev-vdW-DF2 single point in our DFT code (108 atoms): 26 s on 16 vCPUs (AMD EPYC).", "rev-vdW-DF2 relaxation with a search for a lower electronic state in our DFT code, 3 runs (109 atoms): 67 to 146 s each on 16 vCPUs (AMD EPYC).", "r²SCAN+rVV10 spin–orbit single point in our DFT code (108 atoms): 17 s on one H200.", "r²SCAN+rVV10 spin–orbit single point with a search for a lower electronic state in our DFT code, 3 runs (109 atoms): 22 to 49 s each on one H200.", "r²SCAN+rVV10 single point in our DFT code (243 atoms): 15 s on one H200.", "r²SCAN+rVV10 relaxation in our DFT code, 3 runs (244 atoms): 17 to 22 s each on one H200."]}